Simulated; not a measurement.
{"formula": "KEuGeS4", "space_group": "P2_1", "property": "the optical frequencies, with the atoms that move in each", "method": {"name": "lattice dynamics at Γ, starting from the crystal as relaxed in HSE06", "program": "our DFT code", "as_run": ["Our DFT code calculated the vibrations at Γ by perturbation theory in HSE06, for the relaxed crystal, in its magnetic order. The force constants come from a coarser k-mesh than usual, on which soft polar vibrations come out too soft."], "in_general": "The harmonic frequencies at the zone centre of the primitive cell are calculated in the ground state's own method and magnetic order, for a metal or an insulator. They leave out the longitudinal shift, anharmonicity and the rest of the zone, so they can't show that a crystal is stable. Against 15 or more crystals' measurements, r²SCAN's and HSE06's highest frequency was typically 2 or 3% off, more if soft. Our DFT code gives the force constants, or VASP the forces on displaced atoms, from which our own scripts take them. The scripts impose the crystal's symmetry and the acoustic sum rule, and find the modes."}, "notes": ["Our DFT code calculated the vibrations at Γ by perturbation theory in HSE06, for the relaxed crystal, in its magnetic order. The force constants come from a coarser k-mesh than usual, on which soft polar vibrations come out too soft."], "caution": "Some of these results are doubtful; see the notes after them.", "structure": {"cell": {"a": 6.627, "b": 6.751, "c": 8.717, "beta": 106.88}, "sites": [["K", "2a", 0.2345, 0, 0.435], ["Eu", "2a", 0.2681, 0.9753, 0.9458], ["Ge", "2a", 0.2739, 0.5182, 0.1742], ["S", "2a", 0.0688, 0.5832, 0.93], ["S", "2a", 0.0736, 0.5233, 0.3338], ["S", "2a", 0.4807, 0.2512, 0.7796], ["S", "2a", 0.4705, 0.2485, 0.1991]], "relaxed_in": "HSE06", "starting_structure": "a measured one from the Crystallography Open Database"}, "values": {"lowest_optical_vibration_at_Γ_in_cm⁻¹": null, "highest_vibration_at_Γ_without_the_longitudinal_shift_in_cm⁻¹": null}, "notes_on_the_results": {"notes": ["This tool's values are printed only as calculated, and are too unsure to count as results. It has a soft vibration that may be polar, which may need a finer k-mesh than is used for a cell of this size.", "Optical vibrations at Γ in cm⁻¹, each with the element that has the largest share of its kinetic energy: 55 (88% K), 60 (90% K), 68 (70% K), 69 (76% K), 76 (56% Eu), 78 (39% Eu), 79 (37% Eu), 92 (55% S), 96 (44% S), 98 (47% K), 108 (43% K), 109 (87% K), 116 (50% S), 121 (64% S), 123 (35% S), 133 (59% S), 139 (47% Eu), 142 (94% S), 146 (58% S), 158 (85% S), 171 (98% S), 184 (85% S), 192 (88% S), 197 (92% S), 203 (86% S), 225 (94% S), 230 (83% S), 235 (86% S), 240 (83% S), 248 (90% S), 259 (93% S), 377 (94% S), 382 (90% S), 386 (73% S), 386 (77% S), 404 (67% S), 408 (66% S), 421 (65% S), 423 (64% S).", "Each element's frequency in cm⁻¹, if one of its atoms moved in every primitive cell, all in step, with the other atoms held, as a root mean square over sites and directions: K 82, Eu 112, Ge 257 and S 251. The root mean square of all the frequencies at Γ, with the three acoustic ones as zero, is 220 cm⁻¹."]}, "run_times": {"this_calculation": ["Our DFT code, HSE06 DFPT Γ-point phonons with their ground state (14 atoms, 12 k-points, spin-polarised): 1.7 h on 32 vCPUs (Intel Xeon)."]}}